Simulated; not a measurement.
{"formula": "C10H8MnN6O4S2", "space_group": "P-1", "property": "lattice thermal conductivity", "of": {"temperature_K": 600}, "method": {"name": "the phonons' Boltzmann equation with three-phonon, four-phonon and isotope scattering but none by spins, and wave-like tunnelling between branches, on forces from r²SCAN+rVV10", "program": "The DFT code, phono3py 4.13 and FourPhonon 1.3, with our own scripts for the force constants", "known_error": "In our tests near 300 K, some in PBEsol, crystals that were too anharmonic for this method or had imaginary modes came out at 0.3 to 4 times the measured value."}, "notes": ["The forces are those of the antiferromagnetic state that was calculated, at 0 K. Heat that the spins carry is left out, and so is their scattering of phonons. That scattering would lower the lattice's part, above all where the spins are disordered. In our test at 300 K, MnF₂, MnO and MnTe, and NiO and Fe₂O₃ with a U, came out at 0.7 to 1.4 times their measured conductivities, but Cr₂O₃ at 3.4 times.", "An element's sites are numbered in the order in which the structure lists them.", "Wavevectors q are in the reciprocal axes of the conventional cell.", "The remaining notes are on the crystal's structure and ground state.", "Without a U, the gap in r²SCAN+rVV10 of a compound with moments on an open d shell can be several times too narrow.", "r²SCAN+rVV10 can choose the wrong magnetic order, or give one to a crystal that really has none."], "caution": "Some of these results are doubtful; see the notes after them.", "structure": {"cell": {"a": 6.846, "b": 7.014, "c": 8.114, "alpha": 83.77, "beta": 67.2, "gamma": 75.21}, "sites": [["Mn", "1a", 0, 0, 0], ["C", "2i", 0.1562, 0.304, 0.6821], ["C", "2i", 0.1834, 0.9079, 0.5298], ["C", "2i", 0.1976, 0.0042, 0.3715], ["C", "2i", 0.3528, 0.5405, 0.9197], ["C", "2i", 0.4293, 0.3509, 0.9654], ["O", "2i", 0.0283, 0.177, 0.1865], ["O", "2i", 0.351, 0.8714, 0.9125], ["N", "2i", 0.0144, 0.0947, 0.3412], ["N", "2i", 0.0674, 0.2241, 0.8166], ["N", "2i", 0.4238, 0.6899, 0.9544], ["H", "2i", 0.2355, 0.5807, 0.8557], ["H", "2i", 0.3249, 0.8336, 0.5605], ["H", "2i", 0.3507, 0.0159, 0.266], ["H", "2i", 0.3739, 0.2279, 0.9445], ["S", "2i", 0.2802, 0.4119, 0.5006]], "relaxed_in": "r²SCAN+rVV10", "starting_structure": "a measured one from the Crystallography Open Database"}, "values": {"conductivity_W_per_m_K": null}, "ground_state": {"method": "r²SCAN+rVV10", "program": "dft", "energy_above_hull_meV_per_atom": 455, "magnetic_order": "antiferromagnetic"}, "notes_on_the_results": {"notes": ["The conductivity isn't settled, since the calculation gives its phonons a mean width of 30.2% of their frequencies, counting none as over 100%, which is too wide for the method, whose limit is 8%. That width may be the method's error, since the crystal has stiff bonds, with phonons up to 3234 cm⁻¹, and where such bonds swing, as in a molecular ion, this method can overstate four-phonon scattering. Without four-phonon scattering, whose calculated rates are unsure once they are so high, the mean width would be 5.2%. The fitted force constants give no imaginary phonon.", "Much of the heat would pass by tunnelling between modes, which this method overestimates in a crystal of weakly bound layers, chains or molecules. The solution itself came to 1.49 W/(m K), as a mean over directions. That and the figures below may be far off, and count as no values. In our tests, crystals that were too anharmonic mostly came out at 0.4 to 0.9 times their measured conductivities, but CuI at 4 times. The force constants were fitted to the forces in 70 randomly displaced supercells, with Born charges found by perturbation theory with PBEsol+U, on the crystal as relaxed in that, with a U of 3.9 eV on Mn.", "By direction, the solution came to 1.53 W/(m K) along a, 1.28 along b and 1.56 along c, and its principal values are 0.81, 1.54 and 2.11. The lowest lies 38° from b. The lowest isn't settled, since much of it is tunnelling between modes, which this method overestimates across weakly bound layers or chains.", "The heat capacity is 2.57 MJ/(m³ K). In displacements as large as classical thermal motion's, the cubic forces are 19% of the harmonic ones. The strongest bonds set that figure, which says little of a loosely held atom. Over all the modes, most of which carry little heat, the phonons' widths are on average 30.2% of their frequencies, and would be 5.2% without four-phonon scattering. Four-phonon collisions make 53% of the scattering of those that carry the heat.", "Half of the heat is carried by phonons below 66 cm⁻¹, and nine tenths below 288, in a spectrum that reaches 3234 and whose widest gap runs from 2093 to 3178. Half is carried by free paths of over 0.35 nm, in modes that hold 2.2% of the heat capacity. Half is carried by phonons that are faster than 1.7 km/s, and half by those that live longer than 0.26 ps. These medians follow whichever modes still carry the heat, so more scattering can raise them.", "By frequency, in steps of 100 cm⁻¹ from zero, the shares of the heat are 60, 16, 15, 2, 1 and 1%, with 5% above 600. By branch, counted from the lowest at each wavevector, the first 6 carry 7, 35, 5, 4, 3 and 2%, and the other 87 together 44%.", "These are the 8 modes with the largest shares of the heat on this mesh of 175 wavevectors, each with its number of equivalent wavevectors, its frequency, speed and lifetime, and their joint share: branch 2 at q = (1/7, 0, 0), ×2, 17 cm⁻¹, 2.2 km/s, 3.2 ps, 4.2%; branch 2 at q = (0, 1/5, 0), ×2, 21 cm⁻¹, 2.1 km/s, 1.6 ps, 2.6%; branch 2 at q = (1/7, 0, −1/5), ×2, 30 cm⁻¹, 2.7 km/s, 1.5 ps, 2.5%; branch 2 at q = (0, 1/5, 1/5), ×2, 30 cm⁻¹, 2.1 km/s, 2.0 ps, 2.5%; branch 2 at q = (1/7, −1/5, 0), ×2, 26 cm⁻¹, 1.9 km/s, 2.5 ps, 2.3%; branch 2 at q = (0, 0, 1/5), ×2, 19 cm⁻¹, 2.1 km/s, 1.5 ps, 2.1%; branch 1 at q = (1/7, 0, 0), ×2, 10 cm⁻¹, 1.7 km/s, 2.4 ps, 1.8%; branch 2 at q = (−1/7, 1/5, 1/5), ×2, 37 cm⁻¹, 2.3 km/s, 1.3 ps, 1.5%. The modes nearest Γ also stand for the longer waves that the mesh misses, so their shares, and those of the lowest frequencies, depend on the mesh. The four-phonon rates are sampled at random, so the lifetime and share of a mode that is scattered mostly that way can be far off.", "It would be 18% higher without four-phonon scattering, 1% higher with one isotope of each element, and the same by relaxation times, which treat every collision as resisting the flow. Tunnelling between modes gives 95% of it, or 1.4 W/(m K), which is left out of the shares of the heat above. In grains of 100 nm, whose walls scatter every phonon, it is 1.49 W/(m K), or 100% as much. That includes 1.4 W/(m K) of tunnelling, which was calculated again with the walls' scattering added to the modes' widths. Of the heat in those grains, tunnelling aside, half is carried below 67 cm⁻¹ and nine tenths below 291, and the lowest three branches carry 46%. Tunnelling isn't calculated again for the mean values without four-phonon scattering and with one isotope of each element, but is held at 1.4 W/(m K).", "By the fitted force constants, the lowest optical mode at Γ is 54 cm⁻¹, moving the atoms mostly along a, with 73% of its kinetic energy on S and 10% on N; and the lowest mode of the waves that double the cell, at q = (0, 0, 1/2), is 27 cm⁻¹, with 25% of its kinetic energy on C, 24% on N (12% on N2 and 10% on N3), 23% on Mn and 22% on O (12% on O2 and 10% on O1). Under 40 cm⁻¹ the fit can be off by tens of cm⁻¹, and can hide a weak instability. A mode can be low because its atoms are heavy, so these shares needn't show which atom is held most loosely.", "At 600 K its phonons are strongly damped. Heat then also shifts their frequencies, which is left out, and can change the value by a third or more. The widths and the four-phonon share may be too high, and the conductivity too low, since the crystal has stiff bonds, with phonons up to 3234 cm⁻¹, and where such bonds swing, as in a molecular ion, this method can overstate four-phonon scattering. Hydrogen's zero-point motion is large, and its effect on the force constants is left out. In our test, r²SCAN gave LiH 1.5 times its measured conductivity, and NaH 3 times a pressed pellet's.", "A separate calculation of its harmonic spectrum, by frozen waves, found no imaginary mode at its own wavevectors.", "The remaining notes are on the crystal's structure and ground state.", "Its volume ends 5% smaller than in the measured structure from which it began. The calculation leaves out thermal and zero-point expansion."]}, "run_times": {"this_property": ["Drawing of randomly displaced supercells: 10 s on 4 vCPUs (Intel Xeon).", "r²SCAN+rVV10 single point, 74 runs (spin-polarised): from 37 s (186 atoms, 4 k-points) to 2.8 min (310 atoms, 2×2×2 k-mesh) on 16 vCPUs, summing to 86 min.", "PBEsol+U single point (62 atoms, 16 k-points, spin-polarised): 17 s on 16 vCPUs (AMD EPYC).", "PBEsol+U relaxation, 3 runs (62 atoms, spin-polarised): from 22 s (18 k-points, 2 steps) to 73 s (16 k-points, 16 steps) on 16 vCPUs (AMD EPYC), summing to 2.2 min.", "PBEsol+U single point with band energies, 3 runs (62 atoms, 60 k-points, spin-polarised): from 50 s (bands at 15 k-points) to 95 s (bands at 64 k-points) on 16 vCPUs (AMD EPYC), summing to 3.9 min.", "PBEsol+U DFPT permittivity and Born charges with their ground state (62 atoms, 36 k-points, further k-points of its own for the field's response, spin-polarised): 3.0 min on 16 vCPUs (AMD EPYC).", "phono3py and FourPhonon, phonon Boltzmann transport with three-phonon scattering and randomly sampled four-phonon processes, after a fit of force constants to given forces (31 atoms, 175 three-phonon q-points): 31 min on 32 vCPUs (AMD EPYC).", "Together these used 42 vCPU-hours."]}}